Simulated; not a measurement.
{"formula": "CsRbPdF4", "space_group": "Pmmm", "property": "Bader charges", "method": {"name": "r²SCAN, with Bader's analysis of the density", "program": "our DFT code", "known_error": "In our tests on over 100 crystals, our DFT code's and VASP's mean charges of an element differed by 0.01 e in the median, and by about 0.3 e at most, in perchlorates, where our DFT code's match a calculation with all the electrons."}, "notes": ["A Bader charge is not an oxidation state: in a salt it's usually smaller, and in an alloy it also counts how the atoms share the space.", "Our own script averages the atoms' charges, and gives any maximum of the density on a bond between two like atoms of a non-metal or metalloid to those atoms.", "The remaining notes are on the crystal's structure and ground state.", "In our tests on compounds of Rh, Ir, Pd, Pt or Au with oxygen or a halogen, the gap in r²SCAN was typically 30 to 50% narrower than HSE06's, which may itself be too wide."], "values": {"mean_charges_e": {"Cs": 0.92, "Rb": 0.91, "Pd": 1.02, "F": -0.71}, "mean_basin_volumes_Å3": {"Cs": 33.8, "Rb": 25.3, "Pd": 19.2, "F": 15.9}}, "structure": {"cell": {"a": 3.821, "b": 6.249, "c": 6.649}, "sites": [["Cs", "1a", 0, 0, 0], ["Rb", "1g", 0, 0.5, 0.5], ["Pd", "1d", 0.5, 0, 0.5], ["F", "4v", 0.5, 0.2252, 0.2924]], "relaxed_in": "r²SCAN", "starting_structure": "a calculated one from the Open Quantum Materials Database"}, "ground_state": {"method": "r²SCAN", "program": "our DFT code", "energy_above_hull_meV_per_atom": 2, "magnetic_order": "none"}, "notes_on_the_results": {"notes": ["The basins leave out 11% of the cell, where the density is under 0.001 electrons per bohr³."]}, "run_times": {"this_property": ["Our DFT code, r²SCAN single point with Bader charges (7 atoms, 224 k-points): 16 s on 4 vCPUs (Intel Xeon)."]}}